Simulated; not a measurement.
{"subject": "A step of wet etching: the Si–O bond of Si(OSiH₃)(OH)₂–OSiH₃, attacked in water by water, helped by ethylenediamine, with 3 further water molecules", "context": "The cluster is a free molecule that stands for one site of SiO₂, with no lattice to hold it. The etchant is met in amine etchants and strippers. Clusters and etchants are crossed systematically, so this needn't be a workable etch, and one step's rate isn't a film's etch rate.", "cluster_smiles": "O[Si:1](O)(O[SiH3])[O:2][SiH3]", "etchant_smiles": "[OH2:3].NCCN", "numbered_atoms": "1 is the centre, 2 leaves it, and 3 or an atom like it attacks. Protons on N, O, S and halogens are free to move, so the names are of the starting forms.", "total_charge": 0, "method": {"search": "A learned potential (OrbMol-v2), with a correction for the solvent that we fitted to DFT, searched at random for the complexes, intermediates and saddles, with protons passing directly or by way of the other molecules. It kept only paths on which the named etchant breaks the named bond, though a water may bind the centre too, and which leave the cluster's other bonds whole. So an attack by another of the molecules, on another bond or on a capping group may be faster. Most of that search ran on a quicker network that we taught to copy the potential, which then refined the lowest. All structures are closed shells, so no path by way of radicals, or of the solid's own electrons and holes, was searched.", "structures_and_vibrations": "B3LYP-D4 in PySCF, in a C-PCM continuum of water with SMD's radii (but at least 2 Å for metals), then converged the lowest candidates, followed each saddle downhill to both its ends by relaxations in short steps, and gave the vibrations, by differences of its forces. Its basis is def2-SVP on H to F, and def2-TZVP on heavier atoms without the main groups' f functions, with diffuse functions on N, chalcogens and halogens. Every structure, vibration and energy here is from DFT or beyond. ", "energies": "Final energies are single points by PySCF, in the def2-TZVPD basis with density fitting, in SMD's continuum of water at 25 °C, with SMD18's radii for Br and I and at least 2 Å for each metal. Elements past Kr have def2's scalar-relativistic core potentials, and there is no other relativity, no spin–orbit coupling and no counterpoise correction. The second continuum is C-PCM, with 1.2 times the van der Waals radii (1.32 Å for H, and at least 2.4 Å for metals) and no surface tensions. The values in a vacuum are on the same structures. There most ions with two or more negative charges don't bind their last electrons, which only the basis holds in. CCSD(T) is a composite estimate of its basis limit in a vacuum, with ωB97M-V's solvation energy added: Hartree–Fock in quadruple zeta, MP2's correlation extrapolated from triple and quadruple zeta (both by PySCF), and Psi4's DLPNO-CCSD(T) less its local MP2 in triple zeta, with its normal cut-offs, but for a tight one on pairs and looser ones on triples. The bases are jun-cc-pV(n+d)Z for H, B to F and Al to Cl, cc-pwCVnZ for the d block, and aug-cc-pwCVnZ less its highest diffuse shell for the heavier p block, with core potentials from Cu on. The d block's outer cores and the heavier p block's d shells are correlated, and other cores are frozen. On 14 small reactions of ours, the local approximation was 0.014 eV (0.6% of their mean size) from canonical CCSD(T) on average, and at most 0.04 eV (3%), and bound every complex a little too weakly.", "charges_and_bond_orders": "Charges, Wiberg's bond orders (both in intrinsic atomic orbitals) and frontier levels are ωB97M-V's in SMD. Atoms are numbered by their lines in that point's own structure, and angles are in degrees.", "free_energies": "A free energy adds to each method's energy the zero-point and thermal terms of a rigid rotor and harmonic oscillator, with Grimme's free-rotor entropy for soft modes, at 1 mol/L. Each state is the lowest arrangement that was found for it, with no symmetry number or entropy of conformers, so values are for one bond. Changes of conformer and of hydrogen bonds, the moves of protons away from an intermediate's centre or within the reactants' and products' complexes, and a metal's uptake of water are all taken to be fast.", "barriers_and_rates": "The barrier is the largest rise in free energy along the path, from the separate reactants, their complex, or any intermediate that is reached before that rise's top. B3LYP-D4, with estimated thermal terms, judges which minima off the path are so reached. But where such a minimum seemed deep enough to raise the barrier, and its way in lay within about 30 kJ/mol of that top, ωB97M-V at 25 °C settles it for all methods. Every method's barrier is along the path that is lowest by ωB97M-V, which needn't be its own lowest. Rates are Eyring's, with no tunnelling or recrossing. The continuum is that of pure water at 25 °C at every temperature, which is a rough stand-in for a hot or concentrated bath, and its own entropy is counted in the energy. Bringing molecules together costs a gas's entropy here, so a barrier from the separate reactants probably grows too fast with temperature, by roughly 15 kJ/mol in 100 K, and these rates give no reliable activation energy."}, "known_errors": "These calculations missed their check against measurements, in every method. On 31 measured rates of molecules in water, ωB97M-V's barriers are 13 kJ/mol (17%) off on average, which is over a hundredfold in rate. It orders 49 of 53 clearly different pairs of molecules' rates rightly, but its differences are about as far off as the measured ones are large. Against 19 etch rates of Si, Ge and their compounds, each taken as one site's barrier, it's 27 kJ/mol (30%) off, and orders only 16 of 21 clear pairs rightly, so it doesn't predict selectivities. Its 22 activation energies are 30 kJ/mol (51%) too low on average. No molecule tested an oxidation, fluoride's attack on Si, or any bond of Si or Ge but Si–O, and nothing tested HfO₂, ZrO₂, a low-k film or any III–V compound but AlN. For Si–O bonds, ωB97M-V's barriers are 13 kJ/mol (19%) too high on average for four methylsiloxanes with H₃O⁺ and OH⁻, but 30 (30%) too low against six etch rates of silica. Water's own path also runs in such a bath, so a barrier above water's doesn't mean that this etchant slows the step. In our own tests, three new searches in place of the one, with an earlier and less thorough way of following them up, moved 102 barriers by 4 kJ/mol (6%) on average, 13 of them by over 10, and by at most 26. Converging and vibrating the structures again in a triple-zeta basis on every atom moved 21 smaller cases' barriers by 1.2 kJ/mol (1.4%) on average, and by at most 4. The forces leave out the grid's response. Adding it, on a finer grid, moved 34 structures' free energies by 0.3 kJ/mol on average (0.4% of a typical barrier), and by at most 3.", "separate_reactants": {"about": "The zero of every level is the cluster alone at 1 mol/L, and the etchant together with its waters at 1 mol/L, each in the continuum.", "cluster": {"centre": "Si2", "centre's_charge": 1.96, "centre's_neighbours": [{"atoms": "Si2–O6", "group": "O(Si), which leaves", "length_ang": 1.619, "bond_order": 0.73, "charge": -1.02, "hydrogen_bonds_accepted": 0}, {"atoms": "Si2–O1", "group": "OH", "length_ang": 1.633, "bond_order": 0.76, "charge": -0.91, "hydrogen_bonds_accepted": 0, "angle_from_the_leaving_atom": 105}, {"atoms": "Si2–O3", "group": "OH", "length_ang": 1.636, "bond_order": 0.75, "charge": -0.91, "hydrogen_bonds_accepted": 0, "angle_from_the_leaving_atom": 112}, {"atoms": "Si2–O4", "group": "O(Si)", "length_ang": 1.619, "bond_order": 0.72, "charge": -1.02, "hydrogen_bonds_accepted": 0, "angle_from_the_leaving_atom": 111}], "highest_filled_eV": -11.099, "lowest_empty_eV": 0.637, "imaginary_modes_counted_as_real_per_cm": ["16i"]}, "etchant_with_its_waters": {"molecules": "C₂H₈N₂ + 4 H₂O", "highest_filled_eV": -9.673}}, "mechanism": "associative: the centre takes a new group, and the bond breaks afterwards", "lowest_path_found": [{"point": "the reactants' complex", "molecules": "Si₃H₇O₄⁻ + C₂H₉N₂⁺ + 4 H₂O", "free_energy_at_25_C_kJ_per_mol": {"ωB97M-V": -0.9, "PBE0-D3(BJ)": -9.2, "r²SCAN-D4": -12.7, "LC-ωPBE-D3(BJ)": -5.5, "ωB97M-V in C-PCM": 4.2}, "energy_without_thermal_terms_by_ωB97M-V_kJ_per_mol": -70.9, "centre": "Si2", "centre's_charge": 1.87, "centre's_neighbours": [{"atoms": "Si2–O6", "group": "O(Si), which leaves", "length_ang": 1.647, "bond_order": 0.69, "charge": -1.02, "hydrogen_bonds_accepted": 0}, {"atoms": "Si2–O1", "group": "OH", "length_ang": 1.649, "bond_order": 0.72, "charge": -0.94, "hydrogen_bonds_accepted": 1, "angle_from_the_leaving_atom": 109}, {"atoms": "Si2–O3", "group": "O", "length_ang": 1.593, "bond_order": 0.91, "charge": -1.05, "hydrogen_bonds_accepted": 3, "angle_from_the_leaving_atom": 112}, {"atoms": "Si2–O4", "group": "O(Si)", "length_ang": 1.639, "bond_order": 0.7, "charge": -1.02, "hydrogen_bonds_accepted": 0, "angle_from_the_leaving_atom": 105}], "imaginary_modes_counted_as_real_per_cm": ["11i"]}, {"point": "saddle 1", "what": "Between the two ends of its descents, Si2–O8 forms, H16 moves from N9 to O1 and H25 moves from O8 to N12.", "unstable_mode_per_cm": "507i", "that_mode_mostly_changes": ["N12–H25", "O8–H25"], "free_energy_at_25_C_kJ_per_mol": {"ωB97M-V": 46.3, "PBE0-D3(BJ)": 44.4, "r²SCAN-D4": 33.9, "LC-ωPBE-D3(BJ)": 46.3, "ωB97M-V in C-PCM": 44.6}, "energy_without_thermal_terms_by_ωB97M-V_kJ_per_mol": -27.5, "centre": "Si2", "centre's_charge": 1.85, "centre's_neighbours": [{"atoms": "Si2–O6", "group": "O(Si), which leaves", "length_ang": 1.724, "bond_order": 0.58, "charge": -1.04, "hydrogen_bonds_accepted": 0}, {"atoms": "Si2–O1", "group": "OH", "length_ang": 1.665, "bond_order": 0.72, "charge": -0.9, "hydrogen_bonds_accepted": 1, "angle_from_the_leaving_atom": 93}, {"atoms": "Si2–O3", "group": "OH", "length_ang": 1.689, "bond_order": 0.68, "charge": -0.89, "hydrogen_bonds_accepted": 1, "angle_from_the_leaving_atom": 90}, {"atoms": "Si2–O4", "group": "O(Si)", "length_ang": 1.666, "bond_order": 0.66, "charge": -1.02, "hydrogen_bonds_accepted": 0, "angle_from_the_leaving_atom": 95}, {"atoms": "Si2–O8", "group": "OH₂", "length_ang": 1.927, "bond_order": 0.41, "charge": -0.78, "hydrogen_bonds_accepted": 0, "angle_from_the_leaving_atom": 177}], "other_changing_bonds": [{"atoms": "O8–H25", "length_ang": 1.149, "bond_order": 0.49}, {"atoms": "N12–H25", "length_ang": 1.368, "bond_order": 0.36}]}, {"point": "intermediate 1", "what": "an adduct", "molecules": "Si₃H₉O₅⁻ + C₂H₉N₂⁺ + 3 H₂O", "free_energy_at_25_C_kJ_per_mol": {"ωB97M-V": 22.4, "PBE0-D3(BJ)": 23.0, "r²SCAN-D4": 16.7, "LC-ωPBE-D3(BJ)": 21.7, "ωB97M-V in C-PCM": 21.5}, "energy_without_thermal_terms_by_ωB97M-V_kJ_per_mol": -65.0, "centre": "Si2", "centre's_charge": 1.84, "centre's_neighbours": [{"atoms": "Si2–O6", "group": "O(Si), which leaves", "length_ang": 1.802, "bond_order": 0.5, "charge": -1.02, "hydrogen_bonds_accepted": 1}, {"atoms": "Si2–O1", "group": "OH", "length_ang": 1.679, "bond_order": 0.69, "charge": -0.91, "hydrogen_bonds_accepted": 1, "angle_from_the_leaving_atom": 91}, {"atoms": "Si2–O3", "group": "OH", "length_ang": 1.701, "bond_order": 0.65, "charge": -0.88, "hydrogen_bonds_accepted": 1, "angle_from_the_leaving_atom": 89}, {"atoms": "Si2–O4", "group": "O(Si)", "length_ang": 1.757, "bond_order": 0.55, "charge": -1.04, "hydrogen_bonds_accepted": 0, "angle_from_the_leaving_atom": 177}, {"atoms": "Si2–O8", "group": "OH", "length_ang": 1.691, "bond_order": 0.68, "charge": -0.9, "hydrogen_bonds_accepted": 0, "angle_from_the_leaving_atom": 88}]}, {"point": "saddle 2", "what": "Between the two ends of its descents, Si2–O6 breaks.", "unstable_mode_per_cm": "187i", "that_mode_mostly_changes": ["Si2–O6"], "free_energy_at_25_C_kJ_per_mol": {"ωB97M-V": 52.1, "PBE0-D3(BJ)": 52.2, "r²SCAN-D4": 43.3, "LC-ωPBE-D3(BJ)": 52.7, "ωB97M-V in C-PCM": 54.0}, "energy_without_thermal_terms_by_ωB97M-V_kJ_per_mol": -32.4, "centre": "Si2", "centre's_charge": 1.87, "centre's_neighbours": [{"atoms": "Si2–O6", "group": "O(Si), which leaves", "length_ang": 2.31, "bond_order": 0.22, "charge": -1.02, "hydrogen_bonds_accepted": 2}, {"atoms": "Si2–O1", "group": "OH", "length_ang": 1.639, "bond_order": 0.75, "charge": -0.9, "hydrogen_bonds_accepted": 1, "angle_from_the_leaving_atom": 83}, {"atoms": "Si2–O3", "group": "OH", "length_ang": 1.693, "bond_order": 0.66, "charge": -0.94, "hydrogen_bonds_accepted": 0, "angle_from_the_leaving_atom": 177}, {"atoms": "Si2–O4", "group": "O(Si)", "length_ang": 1.65, "bond_order": 0.68, "charge": -1.01, "hydrogen_bonds_accepted": 0, "angle_from_the_leaving_atom": 81}, {"atoms": "Si2–O8", "group": "OH", "length_ang": 1.655, "bond_order": 0.73, "charge": -0.9, "hydrogen_bonds_accepted": 1, "angle_from_the_leaving_atom": 83}]}, {"point": "the products' complex", "molecules": "Si₂H₆O₄ + C₂H₉N₂⁺ + SiH₃O⁻ + 3 H₂O", "free_energy_at_25_C_kJ_per_mol": {"ωB97M-V": 9.2, "PBE0-D3(BJ)": -3.7, "r²SCAN-D4": -9.9, "LC-ωPBE-D3(BJ)": 6.4, "ωB97M-V in C-PCM": 9.2}, "energy_without_thermal_terms_by_ωB97M-V_kJ_per_mol": -64.5, "centre": "Si2", "centre's_charge": 1.92, "centre's_neighbours": [{"atoms": "Si2–O6", "group": "O(Si), which leaves", "length_ang": 3.465, "bond_order": 0, "charge": -1.04, "hydrogen_bonds_accepted": 3}, {"atoms": "Si2–O1", "group": "OH", "length_ang": 1.629, "bond_order": 0.78, "charge": -0.96, "hydrogen_bonds_accepted": 0}, {"atoms": "Si2–O3", "group": "OH", "length_ang": 1.638, "bond_order": 0.74, "charge": -0.93, "hydrogen_bonds_accepted": 1}, {"atoms": "Si2–O4", "group": "O(Si)", "length_ang": 1.633, "bond_order": 0.71, "charge": -1.02, "hydrogen_bonds_accepted": 0}, {"atoms": "Si2–O8", "group": "OH", "length_ang": 1.636, "bond_order": 0.76, "charge": -0.95, "hydrogen_bonds_accepted": 0}]}], "barrier": {"at_25_C_kJ_per_mol": {"ωB97M-V": 52.9, "PBE0-D3(BJ)": 61.4, "r²SCAN-D4": 56.0, "LC-ωPBE-D3(BJ)": 58.2, "ωB97M-V in C-PCM": 54.0}, "range_over_the_methods_kJ_per_mol": 8.5, "that_range_as_percent_of_ωB97M-V's_barrier": 16, "by_ωB97M-V_it_runs": "from the reactants' complex to saddle 2", "its_parts_by_ωB97M-V_kJ_per_mol": {"energy_in_a_vacuum": 45.5, "the_continuum": -7.0, "zero_point_energy": 4.4, "thermal_enthalpy": -5.9, "minus_T_times_entropy": 16.0}, "the_same_rise_by_the_structures'_B3LYP-D4_kJ_per_mol": 70.7}, "rates": [{"celsius": 25, "barrier_by_ωB97M-V_kJ_per_mol": 52.9, "log10_of_the_rate_per_second_with_1_mol_per_L_of_etchant": {"ωB97M-V": 3.5, "PBE0-D3(BJ)": 2.0, "r²SCAN-D4": 3.0, "LC-ωPBE-D3(BJ)": 2.6, "ωB97M-V in C-PCM": 3.3}, "log10_of_the_dilute_rate_constant_from_the_separate_reactants_by_ωB97M-V_L_per_mol_s": 3.7}, {"celsius": 80, "barrier_by_ωB97M-V_kJ_per_mol": 64.8, "log10_of_the_rate_per_second_with_1_mol_per_L_of_etchant": {"ωB97M-V": 3.3, "PBE0-D3(BJ)": 3.3, "r²SCAN-D4": 4.3, "LC-ωPBE-D3(BJ)": 3.2, "ωB97M-V in C-PCM": 3.0}}], "net_reaction": {"about": "That bond's reaction with the neutral reagent, between separate molecules in the continuum with no explicit water, each at 1 mol/L but for water, which is pure. Against eight measured equilibria, ωB97M-V's net reactions are 28 kJ/mol (109%) too favourable for the four in which HF replaces a borate's OH, and 6 (47%) off on average for the rest.", "smiles": "O + O[Si](O)(O[SiH3])O[SiH3] >> O[SiH3] + O[Si](O)(O)O[SiH3]", "free_energy_at_25_C_kJ_per_mol": {"ωB97M-V": 6.2, "PBE0-D3(BJ)": 7.0, "r²SCAN-D4": 5.2, "LC-ωPBE-D3(BJ)": 8.9, "CCSD(T)": 8.4, "ωB97M-V in C-PCM": 6.6}, "energy_without_thermal_terms_by_ωB97M-V_kJ_per_mol": 19.2}, "other_saddles_or_held_points": {"about": "These are the structures' own B3LYP-D4 energies, with no thermal terms, above the reactants' complex. None is on the paths above.", "list": [{"between": ["intermediate 1", "an adduct"], "is_a_saddle": true, "energy_kJ_per_mol": 58.4, "changing_bonds_ang": ["O–H 1.11", "N–H 1.42"]}, {"between": ["intermediate 1", "an adduct"], "is_a_saddle": true, "energy_kJ_per_mol": 62.1, "changing_bonds_ang": ["O–H 1.27", "N–H 1.24"]}, {"between": ["the reactants' complex", "an adduct"], "is_a_saddle": true, "energy_kJ_per_mol": 63.6, "changing_bonds_ang": ["O–H 1.03", "Si–O 2.26", "N–H 1.62"]}, {"between": ["the products' complex", "an adduct"], "is_a_saddle": true, "energy_kJ_per_mol": 75.2, "changing_bonds_ang": ["Si–O 2.32"]}]}, "starts_in_the_search": 10345, "series": ["Si–OSiH₃, with OH or OSiH₃ on the centre, in which what changes is the number of OSiH₃ groups on the centre", "Si(OSiH₃)–OSiH₃, with OH or F on the centre, in which what changes is the number of F groups on the centre", "Si(OSiH₃)(OH)₂–OSiH₃ with each etchant"], "structures_ang": {"the separate cluster": ["O -2.441 0.734 0.450", "Si -0.810 0.674 0.385", "O -0.113 2.071 0.872", "O -0.294 0.429 -1.129", "Si 0.935 0.482 -2.228", "O -0.396 -0.566 1.340", "Si 0.429 -1.984 1.510", "H -2.897 1.464 0.005", "H -0.295 2.407 1.763", "H 0.892 1.777 -2.947", "H 2.237 0.339 -1.533", "H 0.745 -0.633 -3.183", "H 1.373 -1.848 2.644", "H 1.174 -2.278 0.263", "H -0.540 -3.069 1.789"], "the reactants' complex": ["O 0.161 0.734 -1.471", "Si 0.624 -0.808 -1.112", "O 0.465 -1.129 0.440", "O -0.292 -1.789 -2.051", "Si -1.431 -1.944 -3.218", "O 2.173 -1.029 -1.629", "Si 3.753 -0.648 -1.423", "O -2.496 1.224 -0.647", "N -0.925 0.783 1.758", "C -0.153 1.906 2.361", "C 0.277 2.954 1.348", "N 1.194 2.428 0.325", "O -3.580 -1.268 -0.161", "O 2.521 -0.727 2.081", "O -1.578 -2.691 1.015", "H 0.541 1.414 -0.805", "H -0.768 -2.124 0.829", "H -0.793 -2.403 -4.477", "H -2.114 -0.650 -3.464", "H -2.430 -2.952 -2.788", "H 3.897 0.724 -0.875", "H 4.399 -1.610 -0.496", "H 4.428 -0.721 -2.741", "H -2.900 0.328 -0.566", "H -1.631 1.070 -1.085", "H -1.619 1.111 1.055", "H -0.316 0.064 1.257", "H 0.717 1.469 2.874", "H -0.791 2.385 3.115", "H 0.731 3.779 1.924", "H -0.611 3.363 0.840", "H 1.548 3.202 -0.241", "H 2.015 2.006 0.767", "H -3.932 -1.808 -0.884", "H -1.440 0.272 2.483", "H 3.130 -1.470 1.965", "H 1.767 -0.913 1.453", "H -1.665 -2.708 1.979", "H -2.875 -1.823 0.263"], "saddle 1": ["O -0.885 0.600 -0.481", "Si -0.607 0.800 1.148", "O 0.470 1.944 1.768", "O -1.271 -0.325 2.183", "Si -0.858 -1.268 3.453", "O -1.900 1.928 1.312", "Si -3.376 2.036 0.638", "O 0.909 -0.383 1.015", "N 0.619 -0.820 -2.195", "C 0.500 -2.278 -2.323", "C 1.060 -3.020 -1.118", "N 0.358 -2.677 0.136", "O -0.593 2.740 -2.125", "O 1.608 3.250 -0.504", "O 2.865 0.780 -0.555", "H -0.294 -0.006 -1.043", "H 1.336 1.581 2.002", "H -2.059 -1.454 4.304", "H -0.390 -2.604 3.007", "H 0.214 -0.635 4.263", "H -4.243 2.861 1.521", "H -4.024 0.707 0.469", "H -3.339 2.695 -0.696", "H 1.650 -0.026 0.465", "H 0.655 -1.425 0.601", "H 1.595 -0.550 -2.049", "H 0.325 -0.373 -3.066", "H 1.023 -2.662 -3.217", "H -0.568 -2.529 -2.443", "H 2.126 -2.773 -0.984", "H 0.993 -4.101 -1.315", "H -0.655 -2.786 0.022", "H 0.630 -3.327 0.878", "H -1.327 3.363 -2.018", "H -0.811 1.981 -1.525", "H 0.870 3.183 -1.154", "H 1.185 2.996 0.343", "H 3.720 0.885 -0.113", "H 2.489 1.695 -0.604"], "intermediate 1": ["O -0.865 -0.751 0.598", "Si -0.498 0.489 1.668", "O 1.141 0.840 1.956", "O -0.441 -0.634 3.018", "Si -1.126 -2.070 3.339", "O -0.503 1.700 0.334", "Si -1.397 3.047 0.103", "O -1.719 1.397 2.408", "N -1.685 -0.342 -1.989", "C -0.716 -0.340 -3.092", "C 0.120 0.927 -3.128", "N 0.979 1.082 -1.922", "O 1.267 -2.467 0.272", "O 2.781 -1.299 2.301", "O 2.584 -1.216 -1.725", "H -2.266 -1.180 -2.050", "H 1.483 1.511 1.348", "H -0.485 -3.201 2.618", "H -0.992 -2.342 4.797", "H -2.580 -2.094 3.011", "H -2.853 2.770 -0.012", "H -1.193 4.075 1.157", "H -0.955 3.640 -1.190", "H -1.980 1.041 3.268", "H 1.589 1.901 -2.020", "H -2.327 0.449 -2.085", "H -1.117 -0.495 -0.340", "H -1.202 -0.427 -4.081", "H -0.058 -1.217 -2.980", "H -0.519 1.819 -3.199", "H 0.781 0.908 -4.006", "H 1.602 0.247 -1.796", "H 0.416 1.234 -1.046", "H 0.459 -1.906 0.381", "H 1.835 -2.198 1.031", "H 2.203 -0.495 2.246", "H 2.635 -1.651 3.192", "H 3.475 -1.039 -1.387", "H 2.126 -1.716 -0.996"], "saddle 2": ["O 0.639 -0.905 1.033", "Si 0.058 0.449 1.749", "O 1.091 0.338 3.086", "O -1.422 0.384 2.475", "Si -2.087 -0.192 3.862", "O -1.277 0.529 -0.134", "Si -2.640 -0.345 -0.158", "O 0.525 1.947 1.222", "N 0.212 -2.162 -1.309", "C 1.109 -1.697 -2.377", "C 0.588 -0.447 -3.065", "N 0.481 0.714 -2.143", "O -1.341 3.117 -0.505", "O 2.745 1.538 -0.539", "O 3.351 -0.949 0.625", "H 0.549 -3.058 -0.951", "H 1.098 1.116 3.660", "H -1.669 0.626 5.029", "H -3.560 -0.117 3.719", "H -1.687 -1.602 4.093", "H -2.526 -1.646 0.562", "H -3.805 0.378 0.435", "H -3.027 -0.679 -1.564", "H -0.074 2.438 0.620", "H 0.194 1.553 -2.657", "H -0.718 -2.350 -1.691", "H 0.321 -1.253 0.138", "H 1.254 -2.458 -3.164", "H 2.099 -1.495 -1.937", "H -0.412 -0.624 -3.488", "H 1.264 -0.170 -3.885", "H 1.388 0.941 -1.679", "H -0.243 0.567 -1.367", "H -1.504 2.130 -0.429", "H -2.044 3.536 0.012", "H 3.093 0.687 -0.188", "H 2.080 1.807 0.129", "H 3.513 -1.627 -0.048", "H 2.385 -1.021 0.828"], "the products' complex": ["O -0.659 -0.256 2.367", "Si 0.928 0.021 2.126", "O 1.402 -0.624 0.697", "O 1.754 -0.665 3.356", "Si 2.832 -1.843 3.750", "O -1.992 0.725 0.398", "Si -3.607 0.768 0.350", "O 1.303 1.613 2.167", "N -0.206 -2.305 -0.534", "C -0.185 -2.161 -1.999", "C -1.088 -1.048 -2.502", "N -0.750 0.288 -1.935", "O -0.506 2.941 0.699", "O 0.891 3.309 -1.689", "O 2.065 0.842 -1.444", "H 0.209 -3.203 -0.276", "H 0.735 -1.274 0.230", "H 2.873 -1.948 5.227", "H 2.412 -3.143 3.169", "H 4.180 -1.495 3.239", "H -4.168 2.019 0.945", "H -4.125 0.697 -1.052", "H -4.230 -0.370 1.093", "H 0.685 2.192 1.637", "H -1.147 1.031 -2.520", "H -1.168 -2.331 -0.187", "H -1.252 0.101 1.617", "H -0.513 -3.084 -2.508", "H 0.854 -1.969 -2.312", "H -2.140 -1.250 -2.254", "H -1.000 -0.988 -3.595", "H 0.275 0.451 -1.894", "H -1.171 0.427 -0.960", "H -1.118 2.168 0.542", "H -0.068 3.111 -0.167", "H 1.529 4.033 -1.600", "H 1.427 2.484 -1.629", "H 1.954 0.312 -0.611", "H 2.784 0.428 -1.942"]}, "run_times": ["search by a learned potential (OrbMol-v2) plus a model of solvation (39 atoms): 1,104 s on 32 vCPUs (AMD EPYC).", "convergence of saddles, with the descents to their ends, by B3LYP-D4 in C-PCM water, in PySCF, 7 runs (39 atoms): 849 to 2,718 s each on 16 vCPUs (AMD EPYC, Intel Xeon).", "relaxation of the lowest candidates by B3LYP-D4 in C-PCM water, in PySCF, 3 runs (39 atoms): 847 to 879 s each on 16 vCPUs (AMD EPYC, Intel Xeon).", "vibrations by B3LYP-D4 in C-PCM water, in PySCF, 10 runs (39 atoms): 732 to 1,244 s each on 32 vCPUs (AMD EPYC, Intel Xeon).", "def2-TZVPD single points in PySCF, in four functionals in SMD water, and in ωB97M-V also in C-PCM and a vacuum, 9 runs (39 atoms): 1,170 to 1,662 s each on 8 vCPUs (AMD EPYC).", "search by a learned potential (OrbMol-v2) plus a model of solvation, 3 runs (12 to 24 atoms): 74 to 1,442 s each on 16 vCPUs (AMD EPYC).", "relaxation of the lowest candidates by B3LYP-D4 in C-PCM water, in PySCF, 4 runs (3 to 15 atoms): 17 to 315 s each on 4 vCPUs (AMD EPYC, Intel Xeon).", "vibrations by B3LYP-D4 in C-PCM water, in PySCF, 2 runs (15 to 24 atoms): 145 to 399 s each on 16 vCPUs (AMD EPYC).", "relaxation of the lowest candidates by B3LYP-D4 in C-PCM water, in PySCF (24 atoms): 288 s on 8 vCPUs (Intel Xeon).", "search by a learned potential (OrbMol-v2) plus a model of solvation, 2 runs (3 to 6 atoms): 10 to 18 s each on 4 vCPUs (AMD EPYC).", "vibrations by B3LYP-D4 in C-PCM water, in PySCF, 3 runs (3 to 12 atoms): 7 to 177 s each on 4 vCPUs (AMD EPYC).", "def2-TZVPD single points in PySCF, in four functionals in SMD water, and in ωB97M-V also in C-PCM and a vacuum, 5 runs (3 to 24 atoms): 18 to 461 s each on 4 vCPUs (AMD EPYC)."]}